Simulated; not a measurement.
{"formula": "Ba2Mg5Zn4", "space_group": "C2/m", "property": "Bader charges", "method": {"name": "r²SCAN, with Bader's analysis of the density", "program": "our DFT code", "known_error": "In our tests on over 100 crystals, our DFT code's and VASP's mean charges of an element differed by 0.01 e in the median, and by about 0.3 e at most, in perchlorates, where our DFT code's match a calculation with all the electrons."}, "notes": ["Sites are numbered by element in the order of the structure's list, and are given only where an element's atoms differ by 0.05 e or more.", "A Bader charge is not an oxidation state: in a salt it's usually smaller, and in an alloy it also counts how the atoms share the space.", "Our own script averages the atoms' charges, and gives any maximum of the density on a bond between two like atoms of a non-metal or metalloid to those atoms.", "Electrons between the atoms, as in an electride, count as an atom's unless the density has a maximum there."], "values": {"mean_charges_e": {"Ba": 1.17, "Mg": 1.03, "Zn": -1.87}, "charges_of_unlike_sites_e": {"Mg1": 0.72, "Mg2": 1.11, "Zn1": -2.12, "Zn2": -1.63}, "mean_basin_volumes_Å3": {"Ba": 32.5, "Mg": 15.1, "Zn": 39.2}}, "structure": {"cell": {"a": 13.521, "b": 6.373, "c": 8.57, "beta": 126.42}, "sites": [["Ba", "4i", 0.2756, 0, 0.8437], ["Mg", "2a", 0, 0, 0], ["Mg", "8j", 0.0533, 0.2509, 0.3564], ["Zn", "4i", 0.2248, 0, 0.3779], ["Zn", "4i", 0.3808, 0, 0.3214]], "relaxed_in": "r²SCAN", "starting_structure": "a calculated one from the Alexandria database"}, "ground_state": {"method": "r²SCAN", "program": "our DFT code", "energy_above_hull_meV_per_atom": 54, "magnetic_order": "none"}, "run_times": {"this_property": ["Our DFT code, r²SCAN single point with Bader charges (11 atoms, 320 k-points): 27 s on 16 vCPUs (Intel Xeon)."]}}